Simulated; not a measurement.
{"material": "amorphous Sb₃₈Se₆₂", "family": "selector and phase-change alloys", "design": {"base": "Se", "second": "Sb", "second_percent": 38, "third": null, "third_percent": 0, "fourth": null, "fourth_percent": 0}, "nominal_atomic_percent": {"Sb": 38.0, "Se": 62.0}, "method": "One cell of this glass. A learned potential (a NEP) made a melt of about 100 atoms at 1400 K. The DFT code then cooled it on r²SCAN+rVV10's own forces, from 1200 to 300 K at 14 K/ps under 0.3 GPa, at Γ, with large-core PAW datasets, a cutoff of 300 eV, a smearing of 0.15 eV, steps of 10 fs and a loose convergence of the electrons. It then relaxed the atoms and the volume at 0 K, with its usual datasets. One cell's values scatter about the glass's. The load was chosen to bring six trial glasses near their measured densities when a learned potential cooled them. So fast a quench leaves more disorder than a real glass has, and the composition may really crystallise or unmix. The DFT code calculated the cells in r²SCAN+rVV10 at Γ, without spin. A cell counts as relaxed if no force is over 0.15 eV/Å. A learned potential proposes how the ions follow a strain or a field, and directions in which it slides are pinned. That can leave one cell's modulus a fifth too high. The moduli are Voigt's averages, an upper bound. Neighbours are counted within 0.4 Å of the sum of their covalent radii but not across four-membered rings, and their means are over the atoms. The mean bond length averages each kind of bond's median. The formation energy is from the elements' crystals, in the same build and at the same cutoff but on their own k-meshes, with no correction. The electrons' responses are plain r²SCAN's. ε∞ and the Born charges are by perturbation theory, on a shifted 2×2×2 mesh. The spectrum is the DFT code's, of independent electrons on a 2×2×2 mesh, with the empty bands raised by HSE06's shift. Tauc's line is fitted where α is 100,000 to 400,000 per cm. The index is at 1550 nm, from that spectrum alone. The index leaves out the defects' absorption, below the Tauc gap or under 0.25 eV in r²SCAN. From that cut up to the foot of the range of Tauc's fit, or to 0.2 eV above the cut if that is higher, ε₂ is capped by a curve of Tauc's form, (1 − cut/E)², which is scaled to meet the spectrum there, so that ε₂ falls to zero with no step. That shape is a choice. The cut, and the share of ε₂ that the cap keeps, are the whole glass's. A nearly gapless cell's index can be a fifth from the others'. In plain r²SCAN this cell's gap is 1.32 eV at Γ, but 1.15 eV on the spectrum's mesh, so a gap at Γ overstates its band gap.", "check_against_measurements": "None of these values has been checked against measurements.", "atoms_in_the_cell": {"Sb": 38, "Se": 62}, "density_g_per_cm3": 5.007, "youngs_modulus_gpa": null, "mean_coordination": 2.44, "mean_bond_length_angstrom": 2.604, "formation_energy_ev_per_atom": -0.168, "static_dielectric_constant": 19.244, "refractive_index": 3.045, "tauc_gap_ev": 1.554, "bulk_modulus_gpa": null, "shear_modulus_gpa": null, "electronic_dielectric_constant": 9.327, "hse06_gap_between_levels_at_gamma_ev": 1.72, "failures": [], "structure_relaxed_by_dft": {"cubic_cell_side_angstrom": 14.671, "positions_angstrom": {"Sb": [[8.015, 9.696, 2.79], [3.963, 7.358, 2.083], [0.343, 6.22, 0.995], [2.908, 14.446, 4.039], [2.402, 1.031, 11.073], [13.536, 2.402, 8.157], [2.938, 12.317, 7.227], [5.321, 9.029, 12.526], [1.581, 5.241, 12.033], [1.042, 6.686, 7.987], [4.779, 5.277, 5.906], [14.601, 0.36, 14.2], [12.54, 9.414, 11.507], [6.644, 11.345, 6.632], [8.076, 3.836, 10.954], [10.564, 7.167, 6.67], [11.589, 13.34, 12.419], [7.84, 1.608, 13.781], [1.999, 3.058, 6.054], [11.812, 11.11, 8.481], [10.304, 1.775, 8.77], [5.336, 12.645, 1.156], [2.202, 9.411, 4.735], [13.551, 5.571, 4.716], [12.446, 9.537, 4.504], [3.522, 2.41, 14.566], [0.017, 13.665, 8.832], [1.38, 9.176, 12.231], [11.799, 1.555, 2.435], [7.908, 5.832, 4.203], [11.796, 5.617, 12.248], [8.635, 1.84, 4.479], [10.46, 11.825, 1.089], [6.69, 12.983, 11.73], [6.743, 0.143, 8.552], [14.658, 11.762, 2.068], [12.53, 13.917, 5.672], [5.142, 7.705, 8.855]], "Se": [[7.928, 2.456, 7.957], [2.569, 5.191, 1.955], [12.206, 13.628, 9.773], [10.988, 7.929, 9.933], [5.365, 14.112, 3.309], [12.582, 10.189, 1.612], [0.823, 3.732, 8.995], [12.496, 13.74, 3.063], [3.46, 0.138, 6.561], [3.481, 0.126, 13.25], [3.876, 11.44, 4.993], [2.514, 7.212, 13.515], [13.595, 4.487, 2.4], [3.272, 5.838, 9.006], [14.394, 7.9, 3.842], [9.602, 6.775, 11.464], [14.385, 11.18, 8.222], [10.857, 7.304, 4.064], [2.886, 12.09, 0.259], [0.164, 11.302, 4.691], [5.08, 11.856, 8.624], [8.517, 13.532, 9.958], [1.911, 10.147, 1.252], [7.24, 10.445, 11.481], [6.435, 1.864, 11.616], [1.855, 13.145, 10.545], [6.651, 5.917, 7.587], [11.527, 4.039, 8.198], [11.037, 1.379, 5.616], [5.012, 7.522, 4.53], [14.66, 1.595, 11.899], [13.886, 12.634, 13.401], [12.723, 8.586, 7.121], [8.952, 9.103, 6.18], [8.158, 9.915, 8.294], [10.222, 2.469, 11.318], [5.908, 2.084, 0.806], [7.829, 6.634, 1.654], [3.775, 3.824, 12.408], [5.533, 10.223, 2.072], [10.877, 12.036, 6.226], [3.493, 9.873, 10.882], [14.634, 4.34, 13.917], [9.167, 9.674, 0.477], [6.106, 6.969, 11.149], [2.735, 2.338, 3.609], [7.606, 13.751, 6.368], [6.118, 3.938, 4.124], [1.52, 5.559, 5.317], [8.277, 4.805, 13.477], [12.46, 7.846, 13.534], [14.2, 2.39, 5.6], [2.281, 8.987, 7.262], [5.748, 5.891, 0.916], [10.537, 11.031, 12.358], [8.107, 13.589, 13.809], [9.879, 4.103, 4.24], [12.184, 1.266, 14.514], [8.989, 12.093, 3.218], [10.489, 4.525, 14.259], [9.309, 0.939, 2.096], [0.165, 7.74, 10.472]]}}, "notes_on_the_results": {"why_null": "Values of youngs_modulus_gpa, bulk_modulus_gpa and shear_modulus_gpa that aren't known to be sound are left out."}, "run_times": ["melt and quench on a learned NEP in LAMMPS, and an anneal on PET-MAD-S 1.6, of which only 4 hot melts are used here, 6 runs (100 atoms): 901 to 1,328 s each on 4 vCPUs (AMD EPYC).", "r²SCAN+rVV10 dynamics in the DFT code, for one of a quench's four stages, 16 runs (100 atoms): 171 to 293 s each on one H100.", "r²SCAN+rVV10 relaxation, 4 runs (100 atoms): 177 to 390 s each on 8 vCPUs (Intel Xeon).", "r²SCAN optical spectrum and HSE06 levels in the DFT code, 4 runs (100 atoms): 131 to 472 s each on 16 vCPUs (AMD EPYC, Intel Xeon).", "r²SCAN+rVV10 elastic constants in the DFT code, with the ions' moves proposed by the learned potential PET-MAD-S 1.6, 4 runs (100 atoms): 304 to 422 s each on 16 vCPUs (Intel Xeon).", "r²SCAN response to a field in the DFT code, 4 runs (100 atoms): 21 to 23 s each on one H100.", "r²SCAN+rVV10 force constants in the DFT code, along moves proposed by the learned potential PET-MAD-S 1.6, 4 runs (100 atoms): 182 to 361 s each on 16 vCPUs (AMD EPYC, Intel Xeon)."]}